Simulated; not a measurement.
{"formula": "GaMoF6", "space_group": "R-3", "property": "magnetic ordering temperature, exchange couplings and magnons", "method": {"name": "r²SCAN+U (U = 2.7 eV on Mo) fit to collinear orders' energies, with a classical Monte Carlo", "program": "The DFT code and UppASD 6.0.2", "known_error": "On oxides and fluorides with a U it was mostly too low, and came within a quarter of the measured ordering temperature for 7 of 9 in our first test but only 1 of 11 in a second, where it gave 0.1 to 2 times the measured one, and it was far too high for a ferromagnetic iodide."}, "notes": ["These values belong to the calculated collinear order, which may well not be the real one, and another order would have others.", "The couplings are from the energies of collinear orders, with the relaxed crystal held. 18 runs were made, in cells of up to 32 atoms. The k-meshes have 24 to 60 points.", "The model leaves out anisotropy, which can hold a collinear order against a small gain.", "The Curie–Weiss temperature is much rougher than an ordering temperature, and can have the wrong sign where couplings compete.", "A coupling's neighbours are the number of such pairs that an atom of its first site has, on average.", "With the same couplings, quantum spins S would have mean-field and Curie–Weiss temperatures (S + 1)/S times as large as these classical ones.", "With a U the couplings and magnons may still be too strong. Classical spins order too low, which can hide that in the temperature.", "The remaining notes are on the crystal's structure and ground state.", "The gap in r²SCAN+U may be too narrow, but a U on Mo or W can also open a gap in a crystal that is really a metal.", "r²SCAN+U can choose the wrong magnetic order, or give one to a crystal that really has none."], "caution": "Some of these results are doubtful; see the notes after them.", "structure": {"cell": {"a": 5.059, "c": 13.78}, "sites": [["Ga", "3a", 0, 0, 0], ["Mo", "3b", 0, 0, 0.5], ["F", "18f", 0.0181, 0.3748, 0.746]], "relaxed_in": "r²SCAN+U (U = 2.7 eV on Mo)", "starting_structure": "a calculated one, made by putting other elements into a structure from the Materials Project or the Crystallography Open Database and relaxing it with the learned potential PET-OMat"}, "values": {"curie_temperature_K": null, "mean_field_temperature_K": null, "curie_weiss_temperature_K": 0.79, "model_keeps_the_order": false, "magnon_bandwidth_meV": null, "mean_spins_with_what_they_induce_μB": {"Mo": 3.0}, "chief_couplings": [{"pair": "Mo–Mo", "distance_Å": 5.06, "neighbours": 6, "J_meV": -0.07}, {"pair": "Mo–Mo", "distance_Å": 5.44, "neighbours": 6, "J_meV": 0.1}, {"pair": "Mo–Mo", "distance_Å": 7.43, "neighbours": 6, "J_meV": 0.0}, {"pair": "Mo–Mo", "distance_Å": 8.76, "neighbours": 6, "J_meV": 0.0}, {"pair": "Mo–Mo", "distance_Å": 8.99, "neighbours": 12, "J_meV": 0.0}]}, "ground_state": {"method": "r²SCAN+U", "program": "dft", "energy_above_hull_meV_per_atom": 0, "magnetic_order": "ferromagnetic", "kind_of_order_is_decided_in_this_method": false}, "notes_on_the_results": {"notes": ["They are fitted to E = −Σ J e·e over pairs of unit vectors, so a positive J favours parallel spins. There are 6 couplings, out to 9.0 Å, which take in those of longer bonds. The fit misses the energies by 0.00 meV per spin, where those energies span 0.69 meV per spin. One of the orders lies 0.07 meV per spin below the calculated order.", "All of one atom's couplings add up to: Mo +0.20 meV.", "Cooled in UppASD, the model ends in a spiral or canted state, 0.08 meV per spin below this order. That gain is 42.7% of the cooled state's energy. In that state the Mo–Mo pairs at 5.06 Å that are parallel in this order have a mean cosine of −0.10, and the Mo–Mo pairs at 5.44 Å that are parallel in this order have a mean cosine of +0.52.", "In a classical Monte Carlo (UppASD) the cooled state orders at 0.73 K, against 1.4 K in mean field. Since that state isn't the collinear order that was calculated, neither of its temperatures is given as a value. Many other orders have almost the same energy, and the order in which the simulated sample began may only be frozen in, so the Monte Carlo's figure is an upper bound.", "The remaining notes are on the crystal's structure and ground state.", "The magnetic order is undecided, since the lowest states are too close to rank with confidence.", "The gap depends on the order: in r²SCAN+U and on the same k-points, another state, with opposed spins and no net moment, has a gap that is 0.12 eV wider."]}, "run_times": {"this_property": ["r²SCAN+U single point, 2 runs (16 atoms, 49 k-points, spin-polarised): 9 to 14 s each on 4 vCPUs.", "r²SCAN+U single point, 16 runs (spin-polarised): from 6 s (16 atoms, 60 k-points) to 13 s (32 atoms, 30 k-points) on 16 vCPUs (AMD EPYC), summing to 2.6 min.", "UppASD, classical Heisenberg Monte Carlo temperature scan with the model's ground state (1 spin and 18 couplings per cell, supercells of some thousands of spins): 52 s on 16 vCPUs (AMD EPYC).", "Together these used 58 vCPU-minutes."]}}